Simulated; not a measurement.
{"material": "amorphous Ge₃₅Sb₂₁S₃₁Te₁₃", "family": "selector and phase-change alloys", "design": {"base": "Ge", "second": "Sb", "second_percent": 21, "third": "Te", "third_percent": 13, "fourth": "S", "fourth_percent": 31}, "nominal_atomic_percent": {"Ge": 35.0, "S": 31.0, "Sb": 21.0, "Te": 13.0}, "method": "One cell of this glass, which learned potentials quenched from the melt and DFT then relaxed. One cell's values scatter about the glass's. The melts were cooled under a load, which was chosen to bring six trial glasses near their measured densities. So fast a quench leaves more disorder than a real glass has, and the composition may really crystallise or unmix. VASP then calculated the cells in r²SCAN+rVV10 at one k-point, without spin. A learned potential proposes how the ions follow a strain or a field, and directions in which it slides are pinned. That can leave one cell's modulus a fifth too high. The moduli are Voigt's averages, an upper bound. Neighbours are counted within 0.4 Å of the sum of their covalent radii but not across four-membered rings, and their means are over the atoms. The mean bond length averages each kind of bond's median. The formation energy is from the elements' crystals and molecules, with no correction. The electrons' responses are plain r²SCAN's. The spectrum is of independent electrons on a finer mesh, with the empty bands raised by HSE06's shift. Tauc's line is fitted where α is 100,000 to 400,000 per cm. The index is at 1550 nm, from that spectrum alone. The index leaves out the defects' absorption, below the Tauc gap or under 0.25 eV in r²SCAN. A nearly gapless cell's index can be a fifth from the others'.", "check_against_measurements": {"summary": "Against measurements on chalcogenide films and glasses, this method's mean error, and its root-mean-square error in a change, were: density 3% low and 4% (32 cases, and 1 with no value); Young's modulus 14% low and 20% (32 cases); index 7% high and 11% (18 cases); dielectric constant κ 4% high and 24% (8 cases, and 2 with no value); Tauc gap 22% low and 29% (27 cases). Over amorphous materials of all sorts, they were 1% high and 2% for 50 bond lengths, and 1% high and 13% for 53 coordination numbers. Between like materials the Tauc gap did no better than predicting no change. There were too few cases to judge dielectric constant κ. No formation energy or thermal conductivity was compared.", "properties": {"density": {"bar": "met", "least_change_taken_as_resolved": "10%"}, "Young's modulus": {"bar": "missed, with an error in a change of 20%, against a bar of 13% and 44% for predicting no change", "least_change_taken_as_resolved": "22%"}, "refractive index": {"bar": "missed, with an error in a change of 11%, against a bar of 3.5% and 22% for predicting no change", "least_change_taken_as_resolved": "13%"}, "mean bond length": {"bar": "missed, with an error in a change of 2.7% among films, against a bar of 2% and 22% for predicting no change", "least_change_taken_as_resolved": "4%"}, "mean coordination number": {"bar": "missed, with an error in a change of 13% (15% among films), against a bar of 10% and 69% for predicting no change", "least_change_taken_as_resolved": "17%"}}, "failed": {"Tauc gap, between like materials": "an error in a change of 29%, against a bar of 9% and 24% for predicting no change"}}, "atoms_in_the_cell": {"Ge": 36, "S": 32, "Sb": 22, "Te": 13}, "density_g_per_cm3": 4.647, "youngs_modulus_gpa": 29.34, "mean_coordination": 2.913, "mean_bond_length_angstrom": 2.529, "formation_energy_ev_per_atom": -0.058, "static_dielectric_constant": 25.552, "refractive_index": 4.203, "tauc_gap_ev": 0.466, "bulk_modulus_gpa": 21.974, "shear_modulus_gpa": 11.484, "electronic_dielectric_constant": 15.167, "hse06_gap_between_levels_at_gamma_ev": 0.64, "failures": [], "structure_from_the_learned_potential": {"cubic_cell_side_angstrom": 14.118, "positions_angstrom": {"Ge": [[0.251, 1.131, 2.157], [5.271, 2.228, 2.595], [3.487, 10.701, 13.818], [1.639, 12.281, 5.525], [10.775, 1.335, 5.324], [14.083, 13.814, 12.869], [8.18, 9.597, 2.367], [5.487, 11.153, 5.917], [13.506, 10.492, 3.006], [5.358, 0.361, 0.882], [8.168, 13.15, 3.398], [3.759, 0.527, 11.767], [11.342, 11.442, 2.092], [0.087, 7.05, 7.194], [9.191, 13.851, 1.218], [3.758, 9.528, 5.311], [3.772, 10.549, 9.195], [8.89, 11.826, 9.576], [2.471, 9.445, 7.413], [8.433, 1.959, 0.401], [11.675, 3.513, 4.318], [12.28, 7.395, 10.825], [11.163, 9.207, 6.843], [1.177, 6.967, 0.08], [7.49, 6.09, 7.722], [11.701, 11.628, 7.44], [0.242, 10.379, 13.517], [2.872, 11.106, 11.457], [7.269, 10.086, 8.738], [13.983, 3.297, 3.448], [12.471, 8.826, 4.694], [12.359, 13.501, 5.89], [1.943, 2.357, 0.725], [9.883, 5.328, 12.071], [7.998, 6.892, 11.491], [12.025, 4.571, 0.903]], "S": [[1.999, 3.599, 12.938], [2.077, 7.366, 8.129], [5.475, 9.231, 9.774], [5.049, 12.684, 11.733], [11.227, 5.394, 10.234], [12.768, 11.888, 13.239], [1.662, 11.636, 0.578], [13.652, 1.08, 6.676], [11.304, 13.712, 1.875], [0.984, 9.647, 11.563], [5.312, 6.595, 7.633], [3.239, 0.48, 0.051], [7.262, 9.898, 6.496], [2.202, 0.607, 3.351], [3.239, 8.515, 0.368], [13.922, 5.051, 1.926], [11.073, 7.293, 3.659], [12.737, 8.273, 8.406], [2.522, 10.784, 3.951], [0.7, 10.729, 7.078], [1.798, 13.151, 11.333], [8.966, 12.502, 13.544], [6.092, 10.511, 2.416], [6.556, 1.43, 13.373], [10.611, 3.588, 2.311], [13.683, 12.591, 4.258], [13.708, 8.642, 0.612], [12.263, 2.903, 13.517], [0.266, 7.629, 5.063], [6.297, 5.52, 11.021], [9.585, 12.469, 7.545], [8.673, 0.873, 4.585]], "Sb": [[10.051, 2.63, 12.421], [10.559, 10.306, 10.949], [7.418, 5.715, 1.046], [8.027, 5.041, 5.348], [10.887, 5.777, 5.601], [2.397, 1.399, 5.66], [7.726, 0.727, 7.839], [5.856, 11.852, 14.021], [0.19, 3.537, 11.274], [1.636, 4.231, 5.249], [12.846, 11.607, 9.843], [7.672, 3.329, 2.566], [9.829, 10.305, 0.127], [4.382, 7.337, 12.599], [5.543, 12.749, 3.754], [3.424, 4.061, 2.176], [4.31, 7.375, 3.784], [4.981, 4.816, 13.958], [0.71, 0.162, 8.738], [7.188, 7.246, 3.507], [4.848, 5.253, 5.649], [7.797, 4.138, 9.553]], "Te": [[8.905, 7.97, 9.106], [13.704, 4.52, 7.315], [5.27, 1.443, 5.088], [12.521, 0.294, 10.5], [8.05, 14.072, 10.499], [4.687, 12.646, 7.945], [0.679, 6.355, 11.302], [11.176, 6.712, 13.85], [9.59, 11.069, 4.195], [10.066, 2.376, 7.67], [6.913, 8.65, 13.138], [2.093, 2.5, 9.318], [5.709, 2.609, 8.629]]}}, "structure_relaxed_by_dft": {"cubic_cell_side_angstrom": 14.179, "positions_angstrom": {"Ge": [[0.199, 1.233, 2.083], [5.265, 2.27, 2.606], [3.499, 10.792, 13.904], [1.674, 12.295, 5.505], [10.837, 1.331, 5.279], [14.123, 13.77, 12.901], [8.123, 9.683, 2.342], [5.493, 11.244, 5.946], [13.53, 10.514, 3.047], [5.316, 0.392, 0.864], [8.153, 13.302, 3.419], [3.699, 0.521, 11.798], [11.353, 11.515, 2.236], [0.06, 7.014, 7.157], [9.232, 13.941, 1.245], [3.837, 9.574, 5.31], [3.81, 10.497, 9.235], [8.892, 11.913, 9.573], [2.535, 9.413, 7.407], [8.46, 2.01, 0.472], [11.755, 3.563, 4.353], [12.355, 7.365, 10.888], [11.179, 9.084, 6.919], [1.198, 6.989, 0.044], [7.604, 6.015, 7.858], [11.664, 11.556, 7.406], [0.254, 10.401, 13.576], [2.953, 11.147, 11.503], [7.301, 10.121, 8.742], [14.053, 3.388, 3.429], [12.407, 8.841, 4.692], [12.328, 13.467, 5.872], [1.974, 2.491, 0.701], [9.905, 5.344, 12.067], [8.031, 6.984, 11.454], [12.059, 4.632, 0.923]], "S": [[2.116, 3.771, 13.007], [2.101, 7.299, 8.032], [5.551, 9.195, 9.806], [5.03, 12.741, 11.735], [11.308, 5.361, 10.27], [12.793, 11.855, 13.275], [1.634, 11.685, 0.612], [13.65, 0.972, 6.727], [11.336, 13.776, 1.989], [1.039, 9.703, 11.628], [5.415, 6.539, 7.636], [3.188, 0.524, 0.053], [7.252, 9.942, 6.484], [2.116, 0.622, 3.305], [3.271, 8.615, 0.445], [13.914, 5.224, 1.97], [10.959, 7.325, 3.641], [12.854, 8.294, 8.423], [2.542, 10.777, 3.936], [0.786, 10.751, 7.112], [1.784, 13.145, 11.377], [9.122, 12.57, 13.637], [6.088, 10.723, 2.321], [6.586, 1.487, 13.465], [10.648, 3.659, 2.35], [13.748, 12.591, 4.281], [13.774, 8.625, 0.569], [12.325, 2.929, 13.636], [0.135, 7.611, 5.018], [6.274, 5.604, 11.126], [9.604, 12.546, 7.542], [8.69, 0.969, 4.609]], "Sb": [[10.118, 2.656, 12.555], [10.521, 10.37, 10.934], [7.537, 5.868, 1.198], [8.126, 4.609, 5.629], [10.839, 5.824, 5.593], [2.336, 1.372, 5.624], [7.795, 0.78, 7.858], [5.909, 11.964, 14.035], [0.284, 3.544, 11.369], [1.644, 4.235, 5.266], [12.841, 11.53, 9.816], [7.663, 3.405, 2.622], [9.89, 10.375, 0.281], [4.483, 7.455, 12.772], [5.519, 12.861, 3.77], [3.464, 4.148, 2.217], [4.529, 7.517, 3.736], [5.138, 4.925, 14.148], [0.695, 0.091, 8.749], [7.409, 7.347, 3.74], [5.116, 5.337, 5.532], [7.751, 4.105, 9.784]], "Te": [[9.068, 8.051, 9.048], [13.758, 4.47, 7.294], [5.213, 1.475, 5.096], [12.543, 0.169, 10.45], [8.05, 14.147, 10.52], [4.773, 12.641, 8.045], [0.708, 6.36, 11.315], [11.153, 6.73, 13.889], [9.504, 11.175, 4.221], [10.153, 2.398, 7.668], [7.017, 8.736, 13.216], [2.072, 2.45, 9.36], [5.749, 2.652, 8.574]]}}, "run_times": ["melt and quench on a learned NEP in LAMMPS, and an anneal on PET-MAD-S 1.6, 6 runs (97 to 103 atoms): 897 to 1,245 s each on 4 vCPUs (AMD EPYC, Intel Xeon).", "r²SCAN+rVV10 relaxation in VASP, 6 runs (97 to 103 atoms): 397 to 1,556 s each on 16 vCPUs (AMD EPYC, Intel Xeon).", "r²SCAN response to a field in VASP, 3 runs (97 to 103 atoms): 1,747 to 2,396 s each on 16 vCPUs (Intel Xeon).", "r²SCAN+rVV10 force constants in VASP, 3 runs (97 to 103 atoms): 450 to 649 s each on 16 vCPUs (AMD EPYC, Intel Xeon).", "r²SCAN+rVV10 elastic constants in VASP, 6 runs (97 to 103 atoms): 661 to 1,104 s each on 16 vCPUs (AMD EPYC, Intel Xeon).", "HSE06 levels in VASP, 4 runs (97 to 103 atoms): 150 to 192 s each on 16 vCPUs (AMD EPYC, Intel Xeon).", "r²SCAN optical spectrum in VASP, 4 runs (97 to 103 atoms): 415 to 681 s each on 16 vCPUs (AMD EPYC, Intel Xeon).", "r²SCAN response to a field in VASP, with no result: 77 s on 16 vCPUs (AMD EPYC)."]}